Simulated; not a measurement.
{"material": "amorphous SiO₂/largely crystalline HfO₂ with an oxide layer of 75% Mg and 25% Zr", "family": "dipole layers between amorphous silica and largely crystalline hafnia", "design": {"dopant": "Zr", "codopant": "Mg", "share": 75}, "added_cations_1e14_per_cm2": {"Mg": 5.44, "Zr": 1.81}, "method": "Learned potentials made this structure. NEP89 quenched the two films, and PET-MAD relaxed them, and then, with every mass set to 25 u, melted the middle of the stack at 5000 K, held it at 3200 K for 4.5 ps, cooled it to 1400 K in 9 ps and then to 100 K, and relaxed it. r²SCAN at 500 eV (PAW, Γ point, dipole correction) then relaxed it for up to 12 steps, towards 0.12 eV/Å. Atoms tagged 0 stayed where the potentials put them, and those tagged 2 moved as one body. The undoped stacks' and crystalline oxides' values were calculated beforehand in the DFT code, with the same PAW files. A threshold shift is the vacuum step of a blank, which is the same stack with a layer of HfO₂, less this stack's.", "check_against_measurements": "This method missed its check: for six elements, differences between mean shifts were 0.32 V off, where 0.25 was allowed and predicting no change gives 0.44. That supports a large change's direction, and not its size. The other quantities are unchecked. No measured shift was compared for Zr.", "limits": "There is no silicon channel, gate metal or fixed charge, and the layer was put at the interface by hand. The potentials have no explicit long-range electrostatics. PET-MAD's energies favour large dipoles more than r²SCAN's do, so it probably exaggerates differences between layers. The slab's free faces can set its gap. The melt's height is fixed by an assumed volume for each oxide, which the added thickness mostly repeats.", "note": "This is one small glass. Its step scatters from glass to glass by 0.6 to 1.2 V, depending on the layer, so only the mean of many is a prediction. A state's shares are as the DFT code divides it among the atoms, and another division would give other shares.", "zero_of_the_shifts": "The blank only adds HfO₂ to HfO₂, which should shift nothing, yet its vacuum step lies 0.26 ± 0.05 V from that of the stack with no layer, for an unknown cause. So the zero of these shifts is unsure by about that much, and those from the blank were mostly more negative than the measured ones. This layer's mean shift is negative from the blank and positive from the stack with no layer, so the calculation doesn't show which way it moves a threshold.", "threshold_shift_of_all_cells_V": {"mean": -0.155, "standard_error": 0.074, "cells": 128, "mean_from_the_stack_with_no_layer": 0.11}, "r2SCAN": {"vacuum_step_hafnia_less_silica_eV": -1.297, "slab_gap_eV": 3.914, "highest_filled_state_shares": {"O": 0.94, "Si": 0.01, "Hf": 0.03, "Mg": 0.01, "Zr": 0.02}, "lowest_empty_state_shares": {"O": 0.4, "Si": 0.0, "Hf": 0.6, "Mg": 0.0, "Zr": 0.0}, "threshold_shift_V": -0.055, "largest_force_left_eV_per_angstrom": 0.021, "dopants": {"Mg": {"effective_coordination_number": 3.8, "oxygen_bond_angstrom": 1.986, "share_of_its_oxygens_on_Si": 0.47, "share_of_its_oxygens_on_Hf": 0.47}, "Zr": {"effective_coordination_number": 4.89, "oxygen_bond_angstrom": 2.067, "share_of_its_oxygens_on_Si": 0.4, "share_of_its_oxygens_on_Hf": 0.5}}, "Si_O_Si_bridges": 44, "oxygens_on_one_Si": 8, "O_O_bonds": 0}, "structure_from_the_learned_potentials": {"cell_angstrom": [10.5, 10.5, 28.0], "elements": "O O O O Si O O Si O Si O Si O O O O O Si Si O O Si Si Si O Si O O O Si O O O Si Si O O O Si O Si O O Si O Si O O Si O O O O O Si O O O O O O Si O Si Si O O O Si O O Si O O Hf O O O O O Hf O Hf Hf O O O Hf Hf O Hf Hf O O Hf Hf O O O O O O O O O Hf O O Hf Hf O O O O O O O Hf O O O Hf Hf Hf O Hf Hf O O O Hf O O O Hf O O O Hf O Hf O Hf O Mg O O Mg O Mg Mg O O O Zr O O Mg O O Zr Mg", "tags": "111010101100111010101010011111110101000001110000000000011001110011110001112212122212112122222111111122121221212212112121112111222212211221112122111111111111111111", "positions_angstrom": [[3.718, 5.379, 11.748], [7.65, 8.294, 9.577], [9.612, 2.095, 12.041], [5.884, 2.443, 5.493], [0.438, 2.706, 11.18], [0.564, 1.267, 5.408], [0.293, 6.02, 18.56], [8.22, 1.629, 8.293], [8.918, 6.035, 9.34], [4.35, 5.116, 10.302], [4.979, 0.571, 7.258], [3.121, 4.092, 7.676], [6.239, 8.968, 11.717], [0.963, 6.243, 9.019], [0.369, 8.149, 13.149], [8.508, 2.124, 5.253], [8.462, 10.33, 11.016], [9.2, 8.319, 5.87], [1.414, 7.816, 8.999], [8.0, 7.351, 5.264], [5.67, 1.088, 9.731], [5.835, 0.018, 8.511], [7.652, 8.906, 11.08], [1.862, 1.843, 8.77], [3.276, 1.653, 5.624], [4.4, 7.726, 9.067], [8.333, 2.106, 9.825], [3.291, 4.888, 9.083], [3.652, 7.697, 13.185], [3.813, 6.11, 13.234], [10.495, 4.034, 10.34], [2.321, 6.311, 17.131], [7.012, 6.582, 7.541], [10.34, 5.593, 10.005], [3.934, 6.487, 6.163], [2.905, 8.072, 9.626], [9.583, 1.3, 7.49], [5.411, 6.386, 5.468], [4.66, 1.943, 6.443], [0.157, 7.94, 5.221], [6.974, 6.236, 5.94], [0.425, 8.485, 10.203], [3.218, 1.926, 9.653], [8.298, 1.394, 11.276], [1.915, 0.639, 7.679], [9.534, 1.0, 5.886], [1.792, 3.168, 7.808], [2.84, 7.321, 5.304], [8.152, 7.243, 8.501], [7.395, 0.229, 8.105], [2.162, 9.77, 5.418], [4.149, 7.168, 7.604], [7.429, 4.682, 5.622], [3.195, 5.057, 6.388], [1.643, 8.293, 5.801], [4.495, 1.674, 11.936], [5.114, 6.53, 9.922], [9.048, 9.944, 5.619], [7.467, 2.858, 7.535], [0.091, 6.261, 11.488], [5.162, 3.69, 10.345], [5.654, 1.681, 13.095], [4.41, 3.12, 7.532], [1.981, 0.748, 6.033], [4.628, 2.14, 10.393], [0.745, 1.683, 9.937], [5.266, 9.084, 8.934], [2.09, 3.597, 17.098], [7.337, 3.072, 5.927], [9.196, 7.953, 7.473], [1.437, 8.235, 7.398], [10.362, 7.881, 11.649], [5.708, 3.665, 16.978], [2.275, 8.821, 17.116], [2.202, 0.605, 22.351], [0.45, 7.004, 22.775], [5.498, 6.306, 16.979], [2.206, 9.852, 20.767], [0.393, 0.709, 18.815], [5.703, 9.859, 20.763], [9.202, 0.606, 22.349], [5.703, 7.332, 20.964], [9.163, 10.057, 18.612], [5.702, 0.609, 22.348], [7.583, 6.002, 18.436], [9.146, 1.049, 17.035], [5.702, 2.082, 20.958], [7.54, 2.271, 17.278], [7.454, 8.446, 21.247], [7.453, 4.564, 22.72], [5.702, 5.859, 22.352], [0.454, 3.192, 21.249], [3.954, 4.563, 22.724], [0.493, 3.47, 19.147], [7.278, 7.581, 16.925], [0.462, 2.178, 17.313], [5.183, 5.725, 13.995], [3.963, 3.512, 18.955], [9.234, 8.491, 17.277], [7.46, 0.776, 18.848], [0.453, 4.562, 22.72], [9.203, 7.327, 20.954], [5.88, 1.072, 16.848], [7.456, 7.006, 22.774], [7.33, 8.715, 18.996], [7.454, 3.196, 21.246], [2.203, 7.325, 20.961], [3.968, 8.744, 19.143], [3.952, 8.444, 21.251], [9.188, 4.842, 18.776], [7.453, 9.814, 22.722], [0.451, 9.811, 22.718], [7.43, 3.474, 19.03], [2.203, 2.075, 20.96], [5.682, 3.052, 13.888], [3.462, 2.542, 15.202], [3.951, 7.004, 22.779], [5.697, 4.94, 18.614], [9.204, 2.078, 20.96], [9.419, 3.766, 17.144], [0.494, 2.18, 15.219], [2.194, 4.862, 18.624], [3.952, 3.195, 21.249], [3.916, 7.489, 17.564], [2.187, 1.064, 17.134], [2.208, 10.183, 18.649], [2.202, 5.855, 22.353], [5.702, 4.61, 20.765], [3.952, 1.755, 22.775], [3.954, 9.813, 22.724], [3.836, 2.262, 17.167], [7.452, 1.756, 22.773], [9.2, 9.855, 20.764], [2.543, 5.371, 14.004], [5.751, 10.185, 18.649], [9.204, 4.604, 20.763], [0.453, 1.753, 22.778], [4.033, 0.772, 18.723], [0.628, 7.576, 17.291], [3.985, 6.038, 19.009], [9.202, 5.858, 22.346], [10.458, 4.456, 14.105], [0.454, 8.441, 21.246], [2.205, 4.604, 20.768], [9.179, 8.122, 14.397], [7.87, 3.13, 15.299], [7.545, 8.746, 15.254], [9.431, 2.718, 14.11], [5.528, 8.885, 16.994], [6.178, 10.114, 15.508], [4.79, 9.15, 12.841], [7.126, 1.674, 12.322], [5.415, 0.264, 13.872], [0.533, 8.719, 19.104], [6.24, 4.527, 15.15], [10.378, 6.879, 15.51], [8.74, 8.022, 11.935], [9.395, 5.053, 15.596], [7.7, 5.975, 15.593], [1.553, 2.85, 12.316], [1.9, 3.336, 14.287], [0.821, 6.252, 13.81]]}, "structure_after_r2SCAN": {"cell_angstrom": [10.5, 10.5, 28.0], "elements": "O O O O Si O O Si O Si O Si O O O O O Si Si O O Si Si Si O Si O O O Si O O O Si Si O O O Si O Si O O Si O Si O O Si O O O O O Si O O O O O O Si O Si Si O O O Si O O Si O O Hf O O O O O Hf O Hf Hf O O O Hf Hf O Hf Hf O O Hf Hf O O O O O O O O O Hf O O Hf Hf O O O O O O O Hf O O O Hf Hf Hf O Hf Hf O O O Hf O O O Hf O O O Hf O Hf O Hf O Mg O O Mg O Mg Mg O O O Zr O O Mg O O Zr Mg", "tags": "111010101100111010101010011111110101000001110000000000011001110011110001112212122212112122222111111122121221212212112121112111222212211221112122111111111111111111", "positions_angstrom": [[3.729, 5.406, 11.664], [7.665, 8.308, 9.573], [9.65, 2.123, 11.998], [5.884, 2.443, 5.493], [0.462, 2.74, 11.133], [0.564, 1.267, 5.408], [0.424, 6.18, 18.264], [8.22, 1.629, 8.293], [8.919, 6.046, 9.342], [4.39, 5.134, 10.238], [4.979, 0.571, 7.258], [3.121, 4.092, 7.676], [6.247, 9.006, 11.695], [0.972, 6.247, 8.982], [0.473, 8.311, 12.992], [8.508, 2.124, 5.253], [8.488, 10.353, 11.027], [9.2, 8.319, 5.87], [1.432, 7.815, 8.972], [8.0, 7.351, 5.264], [5.665, 1.091, 9.722], [5.835, 0.018, 8.511], [7.663, 8.931, 11.072], [1.862, 1.843, 8.77], [3.276, 1.653, 5.624], [4.409, 7.731, 9.06], [8.343, 2.126, 9.81], [3.292, 4.907, 9.062], [3.615, 7.81, 12.984], [3.882, 6.239, 13.084], [10.49, 4.066, 10.317], [2.458, 6.47, 16.851], [7.012, 6.582, 7.541], [10.354, 5.62, 9.98], [3.934, 6.487, 6.163], [2.912, 8.057, 9.627], [9.583, 1.3, 7.49], [5.411, 6.386, 5.468], [4.66, 1.943, 6.443], [0.157, 7.94, 5.221], [6.974, 6.236, 5.94], [0.412, 8.539, 10.092], [3.219, 1.941, 9.632], [8.321, 1.425, 11.26], [1.915, 0.639, 7.679], [9.534, 1.0, 5.886], [1.792, 3.168, 7.808], [2.84, 7.321, 5.304], [8.152, 7.243, 8.501], [7.395, 0.229, 8.105], [2.162, 9.77, 5.418], [4.149, 7.168, 7.604], [7.429, 4.682, 5.622], [3.195, 5.057, 6.388], [1.643, 8.293, 5.801], [4.478, 1.801, 11.882], [5.162, 6.54, 9.879], [9.048, 9.944, 5.619], [7.467, 2.858, 7.535], [0.134, 6.34, 11.436], [5.213, 3.721, 10.248], [5.654, 1.842, 13.012], [4.41, 3.12, 7.532], [1.981, 0.748, 6.033], [4.641, 2.188, 10.329], [0.729, 1.689, 9.91], [5.266, 9.086, 8.924], [2.206, 3.773, 16.742], [7.337, 3.072, 5.927], [9.196, 7.953, 7.473], [1.437, 8.235, 7.398], [10.396, 7.968, 11.55], [5.838, 3.832, 16.708], [2.412, 8.984, 16.813], [2.338, 0.774, 22.047], [0.585, 7.173, 22.471], [5.637, 6.455, 16.675], [2.341, 10.021, 20.463], [0.51, 0.862, 18.546], [5.839, 10.028, 20.46], [9.337, 0.775, 22.045], [5.838, 7.501, 20.66], [9.292, 10.226, 18.314], [5.838, 0.778, 22.044], [7.718, 6.16, 18.133], [9.261, 1.215, 16.756], [5.838, 2.251, 20.654], [7.66, 2.448, 17.01], [7.589, 8.615, 20.943], [7.589, 4.732, 22.416], [5.838, 6.027, 22.048], [0.59, 3.36, 20.945], [4.089, 4.732, 22.42], [0.644, 3.637, 18.846], [7.405, 7.767, 16.663], [0.581, 2.327, 17.063], [5.322, 5.968, 13.755], [4.076, 3.678, 18.65], [9.375, 8.653, 16.993], [7.587, 0.94, 18.572], [0.588, 4.73, 22.416], [9.339, 7.496, 20.65], [6.002, 1.242, 16.592], [7.591, 7.175, 22.47], [7.456, 8.874, 18.689], [7.589, 3.365, 20.942], [2.338, 7.493, 20.657], [4.094, 8.905, 18.847], [4.087, 8.613, 20.947], [9.324, 5.016, 18.484], [7.588, 9.983, 22.418], [0.587, 9.98, 22.414], [7.567, 3.646, 18.745], [2.338, 2.244, 20.656], [5.739, 3.266, 13.708], [3.602, 2.576, 14.945], [4.086, 7.173, 22.475], [5.827, 5.111, 18.325], [9.339, 2.246, 20.656], [9.553, 3.92, 16.871], [0.615, 2.267, 15.0], [2.325, 5.011, 18.305], [4.088, 3.364, 20.945], [4.047, 7.645, 17.273], [2.313, 1.237, 16.899], [2.337, 10.329, 18.359], [2.338, 6.024, 22.049], [5.838, 4.779, 20.462], [4.088, 1.924, 22.471], [4.09, 9.982, 22.42], [3.988, 2.392, 16.896], [7.587, 1.925, 22.469], [9.336, 10.024, 20.46], [2.677, 5.488, 13.93], [5.878, 10.352, 18.37], [9.339, 4.773, 20.459], [0.588, 1.922, 22.474], [4.167, 0.929, 18.451], [0.769, 7.734, 17.006], [4.124, 6.203, 18.713], [9.338, 6.026, 22.043], [10.59, 4.567, 13.899], [0.589, 8.61, 20.942], [2.34, 4.772, 20.464], [9.253, 8.199, 14.173], [7.97, 3.323, 15.061], [7.677, 8.942, 15.022], [9.551, 2.845, 13.96], [5.646, 9.044, 16.721], [6.312, 10.274, 15.277], [4.739, 9.317, 12.726], [7.131, 1.747, 12.257], [5.4, 0.415, 13.758], [0.677, 8.879, 18.805], [6.368, 4.762, 14.909], [10.512, 6.996, 15.271], [8.773, 8.05, 11.913], [9.519, 5.214, 15.34], [7.861, 6.192, 15.289], [1.63, 2.91, 12.197], [2.027, 3.451, 14.147], [0.965, 6.373, 13.606]]}, "run_times": ["melt and quench of 2 cells with the learned potential PET-MAD, 64 runs (162 atoms): 2,016 to 4,498 s each on 4 vCPUs (AMD EPYC, Intel Xeon).", "r²SCAN relaxation, 128 runs (162 atoms): 100 to 1,011 s each on 16 vCPUs (AMD EPYC, Intel Xeon).", "HSE06 single point, 4 runs (162 atoms): 415 to 846 s each on 16 vCPUs (AMD EPYC, Intel Xeon)."]}